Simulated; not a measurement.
{"formula": "ZnSiN2", "space_group": "Pna2_1", "property": "point defect", "of": {"defect": "interstitial H"}, "method": {"name": "r²SCAN supercell at one k-point, searched from several starting structures in PBEsol, corrected for its size, and set against HSE06's band edges, with the energies of the states that are stable or nearly so from a larger supercell of 160 atoms", "program": "VASP 6.6.1, with our DFT code for the band edges and the permittivity, and pydefect 0.10.1 for the correction", "known_error": "Hydrogen's levels were 0.07 eV from measured ones on average in eight semiconductors, though in wide gaps it came out deep where a shallow state is also seen; formation energies were 0.5 eV off for Schottky and Frenkel pairs, nearly all in halides, and a like calculation of neutral oxygen vacancies was 0.8 eV off; those tests had no larger supercell."}, "notes": ["Charges from +1 to −1 were calculated, in a supercell of 64 atoms whose images lie 9.6 Å apart. There, at one mean-value k-point, away from Γ, VASP relaxed 29 defect structures with PBEsol, and then, with r²SCAN, the best at each charge that the defect held. A relaxation stops, often at its first step in the second functional, once it is predicted to gain under 4 meV more in the first or 8 meV in the second, and that gain is counted. One that runs out of steps may have up to 50 meV left. The size correction (after Kumagai and Oba) uses a static permittivity of 9.0 to 9.8 by axis.", "Only its likeliest places were calculated, so a lower one may have been missed. Only the nearest neighbours are listed, so longer bonds may be left out. HSE06 often makes so wide a gap too narrow, by a few tenths of an eV or, in the widest, by over 2 eV, so levels may lie further from one edge or both than is given, and one just inside the true gap may be missed. The edges' error also passes into the formation energies of charged states, and of those with a shallow or localised carrier.", "The remaining notes are on the crystal's structure and ground state.", "The gap in r²SCAN is typically 20 to 30% too narrow, by our tests."], "caution": "Some of these results are doubtful; see the notes after them.", "structure": {"cell": {"a": 5.235, "b": 6.254, "c": 5.022}, "sites": [["Zn", "4a", 0.0836, 0.1245, 0], ["Si", "4a", 0.0727, 0.6251, 0.001], ["N", "4a", 0.0555, 0.5988, 0.3469], ["N", "4a", 0.1077, 0.1519, 0.4055]], "relaxed_in": "r²SCAN", "starting_structure": "a calculated one from the Materials Project"}, "values": {"host_band_gap_eV": 4.85, "stable_charges": [1, -1], "transition_levels": [{"charges": "+1/-1", "above_valence_band_eV": 3.49, "below_conduction_band_eV": 1.36}], "formation_energy_with_fermi_level_at_valence_band_top_eV": {"+1": -0.58, "-1": 6.41}, "formation_energy_with_fermi_level_in_mid_gap_eV": 1.85, "growth_for_these_energies": {"favours_the_defect": "most", "chemical_potentials_from_elements_at_0_K_eV": {"H": -0.71}, "in_equilibrium_with": ["H₂ gas at 1000 K and 1 bar"]}}, "ground_state": {"method": "r²SCAN", "program": "our DFT code", "energy_above_hull_meV_per_atom": 0, "magnetic_order": "none"}, "notes_on_the_results": {"notes": ["Aligned by the mean electrostatic potential, HSE06's valence-band top lies 0.70 eV below r²SCAN's, and its conduction-band bottom 0.24 eV above r²SCAN's, whose gap is 3.91 eV with the supercell's settings. Unless it is said below, a deep level stays put while those edges move, so its depth changes by that edge's shift.", "With r²SCAN, VASP also relaxed the states that are stable or nearly so in a larger supercell, of 160 atoms whose images lie 12.5 Å apart, and corrected them likewise. That changed their energies by −0.01 eV at +1, 0.00 eV at 0 and +0.01 eV at −1. The results include those changes, while the structures and any other state's energy are the first cell's. Counting from the valence-band top, the first cell alone gave (+1/−1) at 3.48 eV.", "The level (+1/−1) takes more than one electron at once (negative U), and there the charge 0 lies 0.75 eV higher with its electron self-trapped (and its self-interaction taken out).", "At a charge of +1, it has 1 N at 1.03 Å. At a charge of −1, it has 2 Si at 1.65 to 1.85 Å and 1 Zn at 1.86 Å.", "These further numbers aren't settled. The distortion that traps the electron costs 1.21 eV, so that its light would peak at 3.04 eV.", "With the Fermi level at the valence-band top, the formation energy is 3.66 eV at a charge of 0. By these runs that charge is never stable.", "H₂ is taken as no richer than at 1000 K and 1 bar, and all else is at 0 K. With the Fermi level less than 0.58 eV above the valence-band top its energy is below zero, so it would form until it had pushed the Fermi level back."]}, "run_times": {"this_property": ["Our DFT code, r²SCAN single point (16 atoms, 72 k-points): 8 s on 4 vCPUs (Intel Xeon 6975P-C).", "Our DFT code, HSE06 single point with band energies (16 atoms, 36 k-points, bands at 8 k-points): 66 s on 16 vCPUs (AMD EPYC).", "Our DFT code, r²SCAN single point with band energies (16 atoms, 108 k-points, bands at 4 k-points): 10 s on 4 vCPUs (AMD EPYC).", "Our DFT code, r²SCAN DFPT Γ-point phonons, permittivity and Born charges with their ground state (16 atoms, 72 k-points, further k-points of its own for the field's response): 4 s on one H100 GPU.", "pydefect, finite-size charge corrections, 35 runs: 1 to 4 s each on 4 vCPUs, summing to 79 s.", "Its runs, timed or not, include those on the perfect crystal, and any on an element, but not those behind its hull of competing phases."]}}